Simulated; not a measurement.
{"material": "amorphous Sb₃₈Ge₂₅Te₃₇", "nominal_atomic_percent": {"Ge": 25.0, "Sb": 38.0, "Te": 37.0}, "how_its_cells_were_made": "A learned potential (a NEP) cooled 6 melts of about 100 atoms (starting temperature 1200 K) at 0.7 K/ps, under 0.3 GPa, and another, PET-MAD, annealed them. VASP, in r²SCAN+rVV10 without spin, then relaxed each glass's atoms and volume at 0 K. The melts were cooled under a load, which was chosen to bring six trial glasses near their measured densities. So fast a quench leaves more disorder than a real glass has, and the composition may really crystallise or unmix.", "cells": 6, "density": {"method": "The volume that VASP's r²SCAN+rVV10 gave after the learned potential's quench.", "known_error": "It was about 4% under the measured density in 32 chalcogenide glasses and films.", "g_per_cm3": 5.8}, "thermal_conductivity": {"method": "Calculated by the harmonic theory of Allen and Feldman, in r²SCAN+rVV10 without spin, by our plane-wave PAW DFT code. That relaxed each cell's atoms again at its volume, to 0.003 eV/Å, and found its force constants by perturbation theory, at 300 eV and Γ. They were interpolated to 4×4×4 wavevectors. The long-ranged forces of the Born charges are left out in every cell, where the filled and empty levels at that k-point, which may be a defect's, lie within 0.5 eV, and the levels there are smeared by 0.05 eV. A mode's diffusivity sums its couplings to the others by the heat flux, and we gave that sum's delta function a Gaussian's standard deviation of 0.3 to 0.31 meV, which is four spacings of the lower half of the modes. The modes have Bose–Einstein statistics, and the structure is frozen at every temperature. Anharmonicity, the long free paths of sound waves, any electrons' heat and a film's interfaces are left out.", "known_error": "It usually reads low, and it failed its check on changes. For about 35 chalcogenide glasses and films at room temperature, it gave a median of about 0.75 of the measured value, and 0.6 to 1.15 for eight in ten. Most bulk selenides read about 0.7, as did Ge₂Sb₂Te₅, the best-measured film, while one laboratory's films and two Te-rich glasses mostly read high. It followed the changes among bulk Ge–Ga–Se glasses, but among like tellurides it did worse than assuming none. Other temperatures are unchecked, and many such glasses soften or crystallise below 600 K.", "numerical_tests": "In tests on about ten chalcogenide cells, another k-point moved the value at 300 K by up to 4%, and the recommended 500 eV by about 1% at most. Leaving out the Born charges' forces lowered it by 2 to 6%. VASP's force constants, with our own sum, gave 7% more in one cell. Twice the atoms moved GeSe₂'s by −1 ± 3%.", "cautions": ["Some of these results are doubtful; see the notes after them."], "at_300_k_w_per_m_k": 0.158, "its_standard_error_over_the_cells": 0.004, "by_cell_at_300_k_w_per_m_k": {"1": 0.174, "2": 0.146, "3": 0.155, "4": 0.16, "5": 0.163, "6": 0.148}, "thermal_diffusivity_at_300_k_mm2_per_s": 0.125, "by_temperature_w_per_m_k": {"100 K": 0.148, "150 K": 0.154, "200 K": 0.156, "250 K": 0.157, "300 K": 0.158, "400 K": 0.158, "500 K": 0.159, "600 K": 0.159}, "notes_on_the_results": {"cautions": ["In cell 3, some interpolated modes away from Γ are imaginary, and are left out.", "In cell 3, halving or doubling the Gaussian changes the value at 300 K by 16%.", "In cell 3, halving or doubling the Gaussian changes the value at 100 K by 17%."]}}, "minimum_thermal_conductivity": {"method": "Cahill and Pohl's formula, for comparison, with the speeds of sound from Voigt's averages of VASP's r²SCAN+rVV10 elastic constants. For those a learned potential proposed how the ions follow a strain.", "known_error": "It reads high. For about 35 chalcogenides, the value at 300 K was a median 1.3 times the measured one, and 1.1 to 2.1 for eight in ten. Such cells' Young's moduli average about 14% under the measured ones, so the speeds are probably a little low.", "longitudinal_and_transverse_speeds_km_per_s": [2.55, 1.39], "at_300_k_w_per_m_k": 0.29, "at_high_temperature_w_per_m_k": 0.29}, "thermodynamics": {"method": "Our harmonic sums over the same r²SCAN+rVV10 modes of our DFT code, at constant volume.", "known_error": "They weren't checked against measurements. They leave out anharmonicity, expansion, the glass transition and the configurational entropy.", "heat_capacity_j_per_g_k": {"100 K": 0.178, "150 K": 0.2, "200 K": 0.21, "250 K": 0.214, "300 K": 0.217, "400 K": 0.22, "500 K": 0.221, "600 K": 0.222}, "vibrational_entropy_at_300_k_j_per_k_and_mole_of_atoms": 46.6, "zero_point_energy_mev_per_atom": 20.1}, "vibrations": {"method": "Our sums over the same harmonic r²SCAN+rVV10 modes and Allen–Feldman diffusivities of our DFT code, with the cells pooled. A participation ratio is 1 where all atoms share a mode's energy equally.", "known_error": "They weren't checked against measurements. In four cells of various glasses, VASP's wavenumbers agreed within about 5 cm⁻¹ (root mean square). So small a cell describes the lowest band poorly, and overstates a localised mode's participation ratio.", "columns": ["per cent of the modes", "their mean diffusivity in mm²/s", "per cent of the conductivity at 300 K", "their mean participation ratio at Γ"], "by_wavenumber_per_cm": {"0 to 20": [2.3, 0.59, 11.3, 0.34], "20 to 40": [10.5, 0.296, 25.4, 0.46], "40 to 60": [15.6, 0.209, 26.7, 0.48], "60 to 80": [15.2, 0.154, 19.0, 0.47], "80 to 100": [8.8, 0.097, 6.9, 0.33], "100 to 120": [5.7, 0.046, 2.1, 0.19], "120 to 140": [8.2, 0.045, 2.9, 0.23], "140 to 160": [11.7, 0.038, 3.5, 0.22], "160 to 180": [8.2, 0.023, 1.4, 0.15], "180 to 200": [4.1, 0.008, 0.3, 0.06], "200 to 220": [4.5, 0.009, 0.3, 0.07], "220 to 240": [2.2, 0.005, 0.1, 0.05], "240 to 260": [2.0, 0.002, 0.0, 0.04], "260 to 280": [0.9, 0.001, 0.0, 0.03], "280 to 300": [0.2, 0.0, 0.0, 0.03]}}, "run_times": ["r²SCAN+rVV10 relaxation, perturbation theory and Allen–Feldman sums in our DFT code, 6 runs (100 atoms): 885 to 3,020 s each on 16 vCPUs (AMD EPYC)."]}